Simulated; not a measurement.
{"formula": "AgPdCrO4", "space_group": "Imma", "property": "magnetic ordering temperature, exchange couplings and magnons", "method": {"name": "r²SCAN+U (U = 1 eV on Cr) fit to collinear orders' energies, with a classical Monte Carlo", "program": "The DFT code and UppASD 6.0.2", "known_error": "On oxides and fluorides with a U it was mostly too low, and came within a quarter of the measured ordering temperature for 7 of 9 in our first test but only 1 of 11 in a second, where it gave 0.1 to 2 times the measured one, and it was far too high for a ferromagnetic iodide."}, "notes": ["The couplings are from the energies of collinear orders, with the relaxed crystal held. 15 runs were made, in cells of up to 28 atoms. The k-meshes have 64 to 125 points.", "The magnons are from linear spin-wave theory without anisotropy.", "The Curie–Weiss temperature is much rougher than an ordering temperature, and can have the wrong sign where couplings compete.", "A coupling's neighbours are the number of such pairs that an atom of its first site has, on average.", "With the same couplings, quantum spins S would have mean-field and Curie–Weiss temperatures (S + 1)/S times as large as these classical ones.", "With a U the couplings and magnons may still be too strong. Classical spins order too low, which can hide that in the temperature.", "The remaining notes are on the crystal's structure and ground state.", "In our tests on oxides, the gap in r²SCAN with a U missed measured ones by 0.5 eV on average, and was about as often too wide as too narrow.", "r²SCAN+U can choose the wrong magnetic order, or give one to a crystal that really has none."], "structure": {"cell": {"a": 6.046, "b": 6.339, "c": 8.677}, "sites": [["Ag", "4e", 0, 0.25, 0.6401], ["Pd", "4a", 0, 0, 0], ["Cr", "4c", 0.25, 0.25, 0.25], ["O", "8h", 0, 0.0469, 0.2324], ["O", "8i", 0.2133, 0.25, 0.0203]], "relaxed_in": "r²SCAN+U (U = 1 eV on Cr)", "starting_structure": "a calculated one from the Alexandria database"}, "values": {"neel_temperature_K": 39, "mean_field_temperature_K": 55, "curie_weiss_temperature_K": -46, "model_keeps_the_order": true, "magnon_bandwidth_meV": 11, "fastest_magnon_speed_km_per_s": 5.5, "slowest_magnon_speed_km_per_s": 3.6, "mean_spins_with_what_they_induce_μB": {"Cr": 3.0}, "chief_couplings": [{"pair": "Cr–Cr", "distance_Å": 3.02, "neighbours": 2, "spins": "opposed", "J_meV": -1.69}, {"pair": "Cr–Cr", "distance_Å": 5.37, "neighbours": 4, "spins": "parallel", "J_meV": 0.53}, {"pair": "Cr–Cr", "distance_Å": 6.05, "neighbours": 2, "spins": "parallel", "J_meV": -0.3}, {"pair": "Cr–Cr", "distance_Å": 6.16, "neighbours": 4, "spins": "opposed", "J_meV": -2.65}, {"pair": "Cr–Cr", "distance_Å": 6.16, "neighbours": 4, "spins": "opposed", "J_meV": 0.18}, {"pair": "Cr–Cr", "distance_Å": 6.34, "neighbours": 2, "spins": "parallel", "J_meV": -0.18}, {"pair": "Cr–Cr", "distance_Å": 7.02, "neighbours": 4, "spins": "opposed", "J_meV": 0.07}]}, "ground_state": {"method": "r²SCAN+U", "program": "dft", "energy_above_hull_meV_per_atom": 46, "magnetic_order": "antiferromagnetic"}, "notes_on_the_results": {"notes": ["They are fitted to E = −Σ J e·e over pairs of unit vectors, so a positive J favours parallel spins. There are 7 couplings, out to 7.0 Å, which take in those of longer bonds. The fit misses the energies by 0.10 meV per spin, where those energies span 13 meV per spin.", "All of one atom's couplings add up to: Cr +14.1 meV. In such a sum each counts as positive where it favours this order. In the model, parallel spins lie 13 meV per spin above this order, with the structure held.", "In the model this order is stable against every small turn, so no spiral, canting or other order lies lower."]}, "run_times": {"this_property": ["r²SCAN+U single point, 14 runs (spin-polarised): from 10 s (14 atoms, 5×5×5 k-mesh) to 26 s (28 atoms, 64 k-points) on 16 vCPUs (AMD EPYC), summing to 4.3 min.", "r²SCAN+U single point (14 atoms, 5×5×5 k-mesh, spin-polarised): 15 s on 4 vCPUs (AMD EPYC).", "UppASD, classical Heisenberg Monte Carlo temperature scan with the model's ground state and spin waves (4 spins and 44 couplings per cell, supercells of some thousands of spins): 13 s on 16 vCPUs (Intel Xeon).", "Together these used 74 vCPU-minutes."]}}